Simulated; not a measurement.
{"formula": "ZnIn2Te2Se2", "space_group": "C2", "property": "second-order optical susceptibility", "method": {"name": "r²SCAN perturbation theory to third order, for the electrons at low frequency with the ions held, on the structure from r²SCAN+rVV10", "program": "The DFT code, with our own scripts for the figures over directions", "known_error": "In our tests on CdTe, ZnGeP₂, GaAs and ZnO, whose gaps in r²SCAN are under 1.5 eV, the largest entries were 1.2, 1.2, 1.35 and 3.2 times those measured with infrared light (ZnO's by Zu et al., arXiv:2304.14532), and a smaller entry was far rougher."}, "notes": ["The response has local fields but no excitons, and keeps r²SCAN's own gap, which is about 1.1 eV on its k-mesh, though a mesh can miss the band edges.", "d is half of χ⁽²⁾, in Voigt's notation with x along a, y along b and z normal to both. Symmetry, and Kleinman's at low frequency, gives the entries that aren't listed, and all change sign in the inverted crystal.", "A powder's d is Kurtz and Perry's root mean square over orientations, which ignores phase matching. The largest d is a size, without its sign.", "A direction in square brackets is a lattice vector's.", "The values leave out spin–orbit coupling.", "The remaining notes are on the crystal's structure and ground state.", "Without spin–orbit coupling, a narrow gap in r²SCAN+rVV10 of a compound of Sb, Te, Hg or Tl can be too wide as well as too narrow.", "With spin–orbit coupling a gap in r²SCAN+rVV10 is usually too narrow, so it needn't be nearer the real one than the gap without."], "values": {"powder_d_pm_per_V": 61.8, "largest_d_with_pump_and_harmonic_polarised_alike_pm_per_V": 104, "light_polarised_for_that_d": "along [210]", "d_pm_per_V": {"d16": 88.9, "d23": -49.0, "d22": 6.88, "d14": -1.75}, "refractive_indices_for_light_polarised": {"along b": 2.758, "at θ = 1° from z and φ = 180° from x": 2.765, "at θ = 89° from z and φ = 0° from x": 2.904}, "miller_ratio_pm_per_V": 0.189}, "structure": {"cell": {"a": 8.342, "b": 11.852, "c": 5.961, "beta": 134.11}, "sites": [["Zn", "2a", 0, 0, 0], ["In", "2a", 0, 0.4974, 0], ["In", "2b", 0, 0.235, 0.5], ["Te", "4c", 0.2069, 0.8595, 0.4769], ["Se", "4c", 0.2457, 0.623, 0.9719]], "relaxed_in": "r²SCAN+rVV10", "starting_structure": "a calculated one from the Open Quantum Materials Database"}, "ground_state": {"method": "r²SCAN+rVV10", "program": "dft", "energy_above_hull_meV_per_atom": 17, "magnetic_order": "none"}, "notes_on_the_results": {"notes": ["Miller's ratio is the powder's d over the cube of the mean linear susceptibility. The run bounds its own numerical error at 0.02 pm/V in an entry of d."]}, "run_times": {"this_property": ["r²SCAN DFPT Raman tensors and χ⁽²⁾ with their ground state (7 atoms, 4×4×4 k-mesh, 539-point k-mesh for the density and further k-points of its own for the field's response): 24 min on 16 vCPUs (Intel Xeon)."]}}